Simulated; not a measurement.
{"formula": "La4CSe3", "space_group": "P2/c", "property": "plasma frequency and Fermi velocity", "method": {"name": "r²SCAN+rVV10", "program": "The DFT code and BoltzTraP2 26.3.1", "known_error": "In our tests on 28 metals, its plasma frequencies missed the measured ones by 13% in the median and were mostly too high, most of all in the magnets Fe and FeSn, at 1.7 and 2.6 times the measured."}, "notes": ["BoltzTraP2 interpolated the bands from 2736 irreducible k-points. The sums over the Fermi surface are at 300 K, without spin–orbit coupling. The plasma frequency is Drude's, unscreened. All electrons are taken to have one mean free path λ, which isn't calculated. Correlations that make electrons heavier are left out."], "values": {"plasma_frequency_eV": 2.93, "rms_fermi_velocity_1e5_m_per_s": 4.57, "resistivity_times_mean_free_path_1e-16_ohm_m2": 28.1, "lowest_plasma_frequency_eV": 2.29, "highest_plasma_frequency_eV": 3.37, "resistivity_times_mean_free_path_along_best_axis_1e-16_ohm_m2": 23.2, "resistivity_times_mean_free_path_along_worst_axis_1e-16_ohm_m2": 42.1}, "structure": {"cell": {"a": 7.385, "b": 8.464, "c": 7.196, "beta": 109.37}, "sites": [["La", "4g", 0.2158, 0.108, 0.0025], ["La", "4g", 0.2297, 0.3482, 0.4751], ["C", "2e", 0, 0.1316, 0.25], ["Se", "2e", 0, 0.6232, 0.25], ["Se", "2f", 0.5, 0.377, 0.25], ["Se", "2f", 0.5, 0.8757, 0.25]], "relaxed_in": "r²SCAN+rVV10", "starting_structure": "a calculated one from the Alexandria database"}, "ground_state": {"method": "r²SCAN+rVV10", "program": "dft", "energy_above_hull_meV_per_atom": 5, "magnetic_order": "none"}, "notes_on_the_results": {"notes": ["The plasma frequency is 3.37 eV at 15° from c, 3.03 at 15° from the normal to the bc plane and 2.29 along b, with a root mean square of 2.93. On their own k-mesh, these sums have 0.42 states per eV and atom at the Fermi level.", "The resistivity times λ is 23.2 × 10⁻¹⁶ Ω m² at 4° from c, 25.0 at 4° from the normal to the bc plane and 42.1 along b, with a harmonic mean of 28.1."]}, "run_times": {"this_property": ["r²SCAN+rVV10 single point with band energies, 11 runs (16 atoms, 120 k-points): from 28 s (bands at 63 k-points) to 1.7 min (bands at 912 k-points) on 16 vCPUs (AMD EPYC), summing to 12 min.", "BoltzTraP2, band interpolation and Boltzmann transport, 5 runs (16 atoms, 6 bands): from 2 s (63 irreducible k-points) to 32 s (2,736 irreducible k-points) on 4 vCPUs (Intel Xeon), summing to 44 s.", "Together these used 3.3 vCPU-hours."]}}